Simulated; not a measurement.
{"formula": "C6H4Cl2CuN2", "space_group": "P2_1/c", "property": "magnetic ground state among collinear orders", "method": {"name": "r²SCAN+rVV10", "program": "dft", "known_error": "On insulators without a U in our tests, it told rightly whether a magnet has a net moment or is an antiferromagnet in 124 of 135, missed measured ordered moments by 0.4 μB on average, and gave an order to 9 of 22 that really have none. Its competing phases and elements may have used any of our builds. Put on one zero, their energies agreed within 0.13 meV per atom in nine of ten, but about one magnetic run in fifty ended in another state."}, "notes": ["The moments are spins alone, and a site's is that within a sphere whose radius is about 0.4 of its atom's shortest bond.", "A label such as N2 counts that element's sites, in the structure's order.", "r²SCAN binds monovalent Cu in halides too weakly against divalent Cu and the metal, by 0.3 to 0.5 eV for each Cu atom in our tests against measurement. So it makes the real CuCl, CuBr and CuI unstable, and halides with less Cu too stable.", "Without a U, the gap in r²SCAN+rVV10 of a compound with moments on an open d shell can be several times too narrow."], "caution": "Some of these results are doubtful; see the notes after them.", "values": {"magnetic_order": "ferromagnetic", "kind_of_order_is_decided_in_this_method": false, "net_moment_μB_per_formula_unit": 1.0, "magnetisation_T": 0.06, "site_moments_μB": {"Cu": 0.6, "N2": 0.06, "Cl1": 0.15, "Cl2": 0.09}, "list_of_orders": [{"order": "spins opposed in none of the Cu–Cu pairs at 3.40 Å, all at 3.72 Å, none at 7.79 Å and half at 11.14 Å", "energy_meV_per_magnetic_atom": -0.6}, {"order": "spins opposed in none of the Cu–Cu pairs at 3.40 Å, all at 3.72 Å, all at 7.79 Å and none at 11.14 Å", "energy_meV_per_magnetic_atom": -0.6}, {"order": "spins opposed in none of the Cu–Cu pairs at 3.40 Å, all at 3.72 Å, all at 7.79 Å and all at 11.14 Å", "energy_meV_per_magnetic_atom": -0.6}, {"order": "spins opposed in none of the Cu–Cu pairs at 3.40 Å, none at 3.72 Å, all at 7.79 Å and half at 11.14 Å", "energy_meV_per_magnetic_atom": -0.2}, {"order": "parallel spins", "energy_meV_per_magnetic_atom": 0}, {"order": "spins opposed in all of the Cu–Cu pairs at 3.40 Å, none at 3.72 Å, none at 7.79 Å and half at 11.14 Å", "energy_meV_per_magnetic_atom": 2.4}]}, "structure": {"cell": {"a": 3.722, "b": 26.957, "c": 8.213, "beta": 108.43}, "sites": [["Cu", "4e", 0.1896, 0.0579, 0.0422], ["C", "4e", 0.2109, 0.6927, 0.8222], ["C", "4e", 0.2858, 0.1492, 0.2377], ["C", "4e", 0.2736, 0.6105, 0.9555], ["C", "4e", 0.3539, 0.6612, 0.968], ["C", "4e", 0.4212, 0.181, 0.376], ["C", "4e", 0.4268, 0.5814, 0.0993], ["N", "4e", 0.1001, 0.7185, 0.7046], ["N", "4e", 0.3588, 0.1004, 0.2505], ["H", "4e", 0.1149, 0.1627, 0.1131], ["H", "4e", 0.0982, 0.5942, 0.837], ["H", "4e", 0.3519, 0.22, 0.3622], ["H", "4e", 0.3775, 0.5418, 0.0959], ["Cl", "4e", 0.0482, 0.0018, 0.8166], ["Cl", "4e", 0.4614, 0.6045, 0.581]], "relaxed_in": "r²SCAN+rVV10", "starting_structure": "a measured one from the Crystallography Open Database"}, "ground_state": {"method": "r²SCAN+rVV10", "program": "dft", "energy_above_hull_meV_per_atom": 283}, "notes_on_the_results": {"notes": ["By their coarse meshes of k-points, the list's energies can be several meV off.", "The magnetic order is undecided, since the lowest states are too close to rank with confidence. One of them has opposed spins and no net moment, and the values are for another.", "No state is clearly lower than this one, of those found from 15 collinear starts. The list's distances and energies, per Cu, are from rougher runs with fewer k-points, on the structure relaxed from parallel spins. With the full k-points, and relaxed only where that promised a gain, the best other state lies 0.6 meV per Cu lower. That is so slight that parallel spins are shown by convention. The gap depends on the order: in r²SCAN+rVV10 and on the same k-points, another state, with opposed spins and no net moment, has a gap that is 0.23 eV wider. The list leaves out further states, from 0.0 up."]}}